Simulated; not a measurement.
{"step": "H2* + Cl* → HCl* + H*", "face": "Ir(111)", "about": "Part of a network of reactions for the thermal atomic layer deposition of Ir on itself. The slab was cut from the crystal at rev-vdW-DF2's lattice (a = 3.859 Å), and is 11.1 Å thick, with its lowest 67% of atoms held. In rev-vdW-DF2's tests of this slab with Cl, CO and an adatom, a finer k-mesh than the energies' moved an energy of adsorption by up to 0.02 eV (1.0%), a wider cell (where the site was the same) by 0.05 eV (2.3%), and more held layers by 0.06 eV (2.9%), where the percentages are of those energies' mean size.", "method": "Plane-wave PAW DFT in our DFT code. rev-vdW-DF2 made the structures and vibrations, from starts that learned potentials proposed, and r²SCAN+rVV10, optB88-vdW and RPBE are single points on those structures. optB88-vdW is close kin to rev-vdW-DF2, so their agreement shows little, and RPBE has no dispersion, so it binds large fragments too weakly. A star marks what is adsorbed. Each fragment is alone in its cell on a clean face, where a film that grows is crowded and rough. Energies are electronic, with no zero-point energy unless they say so. The slab is Ir96, with its lowest 64 atoms held, in a cell of 1.03 nm² by 27.5 Å, with a dipole correction. Its k-mesh is 2×2 shifted for structures and 3×3 shifted for energies, which are extrapolated from a Gaussian smearing of 0.2 eV. Each energy had a search for lower electronic states. rev-vdW-DF2's also tested for a magnet, and the other methods have spin only where it found one. Wavenumbers are with the slab held still, so by the reduced mass the stretch of a bond to one of its atoms is too low, by up to about half where that atom is much the lighter. Reactants and products are each at their lowest found, and apart, from runs that aren't among those timed here. For a metal complex that any cycle doses, a whole silane, H2, O2, O3 and N2O, that is only among the forms in which it lands from the gas. Atoms count as bonded within 1.22 times the sum of their covalent radii plus 0.1 Å, and hollows of different stacking aren't told apart.", "search": "The learned potential PET-MAD began 36 scans and 80 guesses with the bonds half made, and refined the lowest. Another learned potential climbed from 32 copies of the lowest tops. DFT tried 1 of the lowest paths, and a lower one may exist. Moves between sites and conformers are taken to be faster than the step. One calculator jumped between all these structures, which is the likely cause of any warning on its trajectory's energy.", "known_errors": ["Against 15 barriers of small molecules on Ru, Rh, Ir and NiAl, derived from measurements (three are those of functionals that match molecular beams, one of them RPBE), the mean absolute error was 0.41 eV (46% of the mean size) in rev-vdW-DF2, 0.50 (55%) in r²SCAN+rVV10, 0.35 (39%) in optB88-vdW and 0.16 (18%) in RPBE. On average rev-vdW-DF2 put the 7 from the gas 0.56 eV (77%) too low, the 5 splittings on the surface 0.29 eV (31%) too low and the 3 recombinations 0.28 eV (22%) too high. In rev-vdW-DF2, 29 differences between them of over 0.2 eV (0.87 on average) were 58% off, and 86% had the right sign. So rev-vdW-DF2 missed our pass mark (0.2 eV and 25%, with differences under 50% off and 85% right in sign). RPBE met it. Trends between faces are barely tested. No measured case had a halogen, a precursor or a large ligand, or was on Mo or a silicide.", "A random 162 steps were searched again on PET-MAD alone, about three times as hard and from another seed. In rev-vdW-DF2 its top was over 0.1 eV lower (about 14% of a typical barrier) in 24, and that much higher in 11. Only 10 of the lower ones were converged saddles that lead to the products, and those were at most 0.5 eV lower.", "As a test of the program alone, VASP made r²SCAN+rVV10 single points on the same structures for 1099 steps of smaller fragments without spin. Its barriers differed from our DFT code's by a mean 0.004 eV (0.6% of their mean size), and by at most 0.03."], "outcome": "On the lowest proposed path DFT couldn't converge this step's saddle, so the barrier is only an estimate, which may be too high or too low. The top is no stationary point: DFT relaxed it with its reacting coordinates held where PET-MAD's path was highest, and with springs on any other bond within the adsorbate that was about to part. ", "reaction_energy_eV": {"rev-vdW-DF2": 0.22, "r²SCAN+rVV10": 0.17, "optB88-vdW": 0.23, "RPBE": 0.18, "range": "0.06 eV, 30% of their mean size (0.06 eV without RPBE)", "signs": "agree"}, "in_rev-vdW-DF2": {"apart": {"H2*": "no bond to the slab", "Cl*": "Cl to 3 Ir", "HCl*": "Cl to 1 Ir", "H*": "H to 1 Ir"}, "at_the_top": {"bonds_to_the_slab_Å": {"Cl3–Ir(s)": [2.49, 2.5, 2.5]}, "own_bonds_Å": {"H1–H2": 0.86}, "bader_charge_e": -0.33, "bader_charges_e": {"H1": -0.01, "H2": 0.0, "Cl3": -0.32}, "work_function_eV": {"clean": 5.75, "with_it": 5.57}, "d_band_centre_of_the_bonded_atoms_when_clean_eV": -2.13, "largest_move_of_a_slab_atom_Å": 0.06, "wavenumbers_cm-1": "126i 80i 116 121 218 407 1281 1285 2986", "structure_Å": "H1 0.00 0.00 3.94; H2 0.18 -0.65 3.41; Cl3 0.73 -2.36 1.91; Ir(s) 2.15 -1.54 0.02; Ir(s) 0.74 -3.99 0.02; Ir(s) -0.68 -1.54 0.02"}}, "run_times": ["a search for a fragment's poses with the learned potential PET-MAD (98 atoms): 132 s on 16 vCPUs (AMD EPYC).", "a search for a step's saddles with the learned potential PET-MAD (99 atoms): 4,487 s on 16 vCPUs (AMD EPYC).", "rev-vdW-DF2 search for a saddle and its ends in our DFT code, with the learned potential PET-MAD choosing the steps (99 atoms): 8,556 s on 16 vCPUs (AMD EPYC).", "rev-vdW-DF2 relaxation of a slab in our DFT code (96 atoms): 58 s on 16 vCPUs (AMD EPYC).", "rev-vdW-DF2 single point on a slab in our DFT code, with a search for lower electronic states, 3 runs (96 to 99 atoms): 30 to 611 s each on 16 vCPUs (AMD EPYC).", "r²SCAN+rVV10 single point on a slab in our DFT code, with a search for lower electronic states, 2 runs (96 to 99 atoms): 206 to 389 s each on 16 vCPUs (AMD EPYC).", "optB88-vdW single point on a slab in our DFT code, with a search for lower electronic states, 2 runs (96 to 99 atoms): 52 to 91 s each on 16 vCPUs (AMD EPYC).", "RPBE single point on a slab in our DFT code, with a search for lower electronic states, 2 runs (96 to 99 atoms): 39 to 90 s each on 16 vCPUs (AMD EPYC).", "searches for saddles and their ends with a learned potential, and not DFT (99 atoms): 13 s on one shared H100.", "rev-vdW-DF2 force constants of an adsorbate by finite differences in our DFT code (99 atoms): 455 s on 16 vCPUs (AMD EPYC)."]}